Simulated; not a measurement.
{"formula": "Y6CP2", "space_group": "P2_1/c", "property": "electric field gradients and quadrupole couplings", "method": {"name": "r²SCAN", "program": "dft", "known_error": "In our tests on 74 crystals, none a known magnet or with a U, 83 quadrupole couplings lay typically 10% from the measured ones, but small ones can be far off, and in four salts with nearly degenerate d orbitals Fe's Mössbauer splittings were mostly 1.6 to 3 times too large."}, "notes": ["The gradients are for atoms at rest. Vzz is the tensor's principal value of largest size. A site's number counts its element's sites in the structure's order.", "The gradients are those of the magnetic state, whose order, uneven filling of the orbitals or slight distortion can give a site a gradient or an asymmetry that the structure's symmetry forbids. Where it makes a site's atoms differ, the largest is given.", "The remaining notes are on the crystal's structure and ground state.", "r²SCAN can give a metal moments that are too large, or that the real one lacks, and can choose the wrong order."], "caution": "Some of these results are doubtful; see the notes after them.", "structure": {"cell": {"a": 6.341, "b": 7.289, "c": 11.071, "beta": 122.25}, "sites": [["Y", "4e", 0.0979, 0.0349, 0.2442], ["Y", "4e", 0.2096, 0.6956, 0.0609], ["Y", "4e", 0.3806, 0.1727, 0.0584], ["C", "2a", 0, 0, 0], ["P", "4e", 0.3213, 0.1225, 0.7591]], "relaxed_in": "r²SCAN", "starting_structure": "a calculated one from the Alexandria database"}, "values": {"sites": {"Y1": {"Vzz_1e21_V_per_m2": 7.78, "asymmetry": 0.44}, "Y2": {"Vzz_1e21_V_per_m2": -8.78, "asymmetry": 0.48}, "Y3": {"Vzz_1e21_V_per_m2": -7.37, "asymmetry": 0.38}, "C": {"Vzz_1e21_V_per_m2": -0.47, "asymmetry": 0.94, "Vzz_axis": "at 26° to its shortest bond (to Y)"}, "P": {"Vzz_1e21_V_per_m2": -2.37, "asymmetry": 0.72}}}, "ground_state": {"method": "r²SCAN", "program": "dft", "energy_above_hull_meV_per_atom": 38, "magnetic_order": "ferromagnetic", "kind_of_order_is_decided_in_this_method": false}, "notes_on_the_results": {"notes": ["By Löwdin's projections, C's p orbital along the axis of Vzz holds 1.18 electrons, and the two across it 1.16 each on average. These counts move charge from anions to cations, so they compare only between sites with like neighbours, and to about 0.03 electron. In our tests an imbalance of under 0.2 electron followed the gradient poorly.", "At Y1, Y2, Y3 and P, a coarser mesh of k-points may change the gradient by up to a quarter, or by 0.04 × 10²¹ V/m² where it is small.", "Where the asymmetry is near 1, Vzz's sign and axis say little."]}, "run_times": {"this_property": ["r²SCAN single point with electric field gradients, 2 runs (18 atoms, spin-polarised): 2.2 min (224 k-points) and 2.4 min (420 k-points) on 16 vCPUs (Intel Xeon).", "r²SCAN single point (18 atoms, 224 k-points, spin-polarised): 1.9 min on 16 vCPUs (Intel Xeon).", "Together these used 1.7 vCPU-hours."]}}